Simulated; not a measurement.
{"formula": "Cu2MgSnSe4", "space_group": "I-42m", "property": "band gap under pressure", "method": {"name": "r²SCAN, from cells of slightly less and more volume with the shape and atoms relaxed, at 0 K", "program": "dft", "known_error": "In our tests of r²SCAN on nine mostly stiff crystals without moments, the gap's dE/d ln V was on average 1.0 eV from the measured one and its dE/dP 7 meV per GPa, though a soft crystal's error per GPa can be many times that."}, "notes": ["The slopes leave out spin–orbit coupling, which can change them.", "The remaining notes are on the crystal's structure and ground state.", "r²SCAN puts Cu's and Ag's filled d levels too high, so such a compound's gap is typically 0.6 to 1.1 eV too narrow, and can close."], "structure": {"cell": {"a": 5.799, "c": 11.425}, "sites": [["Cu", "4d", 0, 0.5, 0.25], ["Mg", "2a", 0, 0, 0], ["Sn", "2b", 0, 0, 0.5], ["Se", "8i", 0.2505, 0.2505, 0.1373]], "relaxed_in": "r²SCAN", "starting_structure": "a calculated one from the Open Quantum Materials Database"}, "values": {"gap_slope_with_pressure_meV_per_GPa": 45.0, "gap_slope_with_log_volume_eV": -2.68, "least_direct_gap_slope_with_log_volume_eV": -2.68, "hydrostatic_bulk_modulus_GPa": 59.5}, "ground_state": {"method": "r²SCAN", "program": "dft", "energy_above_hull_meV_per_atom": 20, "band_gap_eV": 0.22, "band_gap_with_spin_orbit_eV": 0.19, "magnetic_order": "none"}, "notes_on_the_results": {"notes": ["With 1% less and more volume (steps of 0.01 in ln V), and the shape and atoms relaxed, the pressure changes by +0.61 and −0.58 GPa, which is a bulk modulus of 59.5 GPa. Each 1% of volume changes a by 0.33% and c by 0.34%.", "The r²SCAN gap changes by +27 meV when squeezed and by −27 meV when stretched, so dE/d ln V is −2.68 eV and dE/dP is 45.0 meV per GPa.", "The gap stays direct, so the least direct gap has nearly the same slope."]}, "run_times": {"this_property": ["r²SCAN relaxation in a fixed cell, 5 runs (8 atoms, 200 k-points): from 18 s (1 step) to 29 s (3 steps) on 4 vCPUs (AMD EPYC), summing to 1.9 min.", "r²SCAN single point with band energies, 3 runs (8 atoms, 147 k-points, bands at 70 k-points): 24 s each on 4 vCPUs (AMD EPYC), summing to 72 s.", "Together these used 12 vCPU-minutes."]}}